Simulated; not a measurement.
{"formula": "MgAu2(SO4)4", "space_group": "Fdd2", "property": "elastic stiffness", "method": {"name": "r²SCAN, from the stresses under strains of about 1% with the atoms relaxed, at 0 K", "program": "dft", "known_error": "In our tests of r²SCAN on semiconductors and insulators without moments, the bulk modulus was typically 6% from the measured one (167 crystals), and the shear modulus 4%, mostly too high (57)."}, "notes": ["The constants are the independent ones, in Voigt's notation, with x along a and y in the plane of a and b.", "The first three moduli are a polycrystal's, as Hill's means of Reuss's and Voigt's bounds, and they give the sound speeds and the Debye temperature. The hydrostatic bulk modulus is a single crystal's, in the limit of zero pressure. The minimum conductivity is Cahill's estimate of what vibrations alone would carry in the same solid fully disordered, at high temperature, and isn't the crystal's.", "An elastically stable crystal can still have unstable vibrations.", "The values leave out spin–orbit coupling.", "The remaining notes are on the crystal's structure and ground state.", "In our tests on compounds of Rh, Ir, Pd, Pt or Au with oxygen or a halogen, the gap in r²SCAN was typically 30 to 50% narrower than HSE06's, which may itself be too wide."], "values": {"bulk_modulus_GPa": 44.5, "shear_modulus_GPa": 23.1, "young_modulus_GPa": 59.1, "poisson_ratio": 0.28, "elastically_stable": true, "elastic_constants_GPa": {"C11": 142, "C12": 22.0, "C13": 40.3, "C22": 47.3, "C23": 25.2, "C33": 80.9, "C44": 12.7, "C55": 30.4, "C66": 22.9}, "density_g_per_cm3": 4.23, "hydrostatic_bulk_modulus_GPa": 39.5, "bulk_modulus_bounds_GPa": [39.5, 49.4], "shear_modulus_bounds_GPa": [20.9, 25.3], "universal_anisotropy_index": 1.3, "bulk_over_shear_modulus": 1.92, "young_moduli_along_x_y_z_GPa": [119, 38.7, 61.3], "linear_compressibilities_along_x_y_z_per_TPa": [2.83, 16.8, 5.73], "longitudinal_sound_speed_km_per_s": 4.22, "transverse_sound_speed_km_per_s": 2.34, "mean_sound_speed_km_per_s": 2.6, "debye_temperature_K": 324, "minimum_lattice_thermal_conductivity_W_per_m_K": 0.86}, "structure": {"cell": {"a": 14.515, "b": 16.761, "c": 10.364}, "sites": [["Mg", "8a", 0, 0, 0.0002], ["Au", "16b", 0.0946, 0.1222, 0.5499], ["S", "16b", 0.0565, 0.1272, 0.2594], ["S", "16b", 0.1122, 0.3798, 0.0949], ["O", "16b", 0.0283, 0.3257, 0.0711], ["O", "16b", 0.0298, 0.3228, 0.7782], ["O", "16b", 0.0492, 0.074, 0.1505], ["O", "16b", 0.0626, 0.0756, 0.8713], ["O", "16b", 0.0665, 0.0732, 0.3767], ["O", "16b", 0.0939, 0.4414, 0.1867], ["O", "16b", 0.1215, 0.1741, 0.7176], ["O", "16b", 0.1191, 0.434, 0.5034]], "relaxed_in": "r²SCAN", "starting_structure": "a calculated one from the Materials Project"}, "ground_state": {"method": "r²SCAN", "program": "dft", "energy_above_hull_meV_per_atom": 0, "magnetic_order": "none"}, "run_times": {"this_property": ["r²SCAN relaxation in a fixed cell for the elastic constants, 7 runs (46 atoms, 32 k-points): from 43 s (4 steps) to 1.8 min (6 steps) on 16 vCPUs (AMD EPYC), summing to 9.9 min."]}}